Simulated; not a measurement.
{"series": "Wet etching by HF, with 3 further water molecules: Si–OH, with H or GeH₃ on the centre", "what_changes": "the number of GeH₃ groups on the centre", "about": "These values are gathered from the members' own records, and the series may have further members that aren't given here. A pair of members is compared in the methods that have both. The methods disagree on it if two put it in opposite orders, each by more than any stated margin, and it's otherwise too close to tell if one is within that margin. Signs are counted likewise. A percentage is null where the mean size is within the margin. Agreement between methods doesn't show that they're right.", "quantities": [{"quantity": "the free-energy barrier at 25 °C, in kJ/mol, as the largest rise from the separate reactants, their complex or an intermediate", "methods_and_checks": ["Each cluster is a free molecule, whose name gives the bond that breaks after a dash, or as atoms 1 and 2 of its SMILES, and one step's rate isn't a film's etch rate. The functionals' values are def2-TZVPD single points by PySCF 2.15.1, in SMD water unless another continuum is named, on B3LYP-D4's structures, which a learned potential proposed, and with B3LYP-D4's vibrations. Any CCSD(T) is Psi4 1.11's DLPNO, with MP2's correction to the basis limit and ωB97M-V's solvation. The separate reactants are the cluster alone, and the etchant with its waters, each at 1 mol/L but for water, which is pure. Every method's barrier is along the path whose top is the lowest found by ωB97M-V, though it may start from a minimum beside that path, and every method's highest free energy is on that same path, which needn't be the lowest by the other methods. These calculations missed their check against measurements. ωB97M-V's barriers are 13 kJ/mol (17%) off on average for molecules in water, and order 49 of 53 clearly different pairs rightly, but its differences are about as far off as the measured ones are large. Against films' etch rates it's 27 kJ/mol (30%) off for Si, Ge and their compounds, and 44 (54%) too low for metals' oxides. It orders only 24 of 35 clear pairs of films rightly, and wrongly makes nitride faster than silica in dilute HF, and Ge slower than Si in H₂O₂."], "members": [{"member": "SiH₃–OH", "note": "Associative.", "ωB97M-V": 55.7, "PBE0-D3(BJ)": 50.6, "r²SCAN-D4": 45.6, "LC-ωPBE-D3(BJ)": 54.1, "CCSD(T)": 66.2, "ωB97M-V in C-PCM": 61.9}, {"member": "SiH₂(GeH₃)–OH", "note": "Associative.", "ωB97M-V": 58.0, "PBE0-D3(BJ)": 55.4, "r²SCAN-D4": 50.0, "LC-ωPBE-D3(BJ)": 57.4, "CCSD(T)": 71.2, "ωB97M-V in C-PCM": 67.3}, {"member": "SiH(GeH₃)₂–OH", "note": "Associative.", "ωB97M-V": 57.5, "PBE0-D3(BJ)": 57.1, "r²SCAN-D4": 49.9, "LC-ωPBE-D3(BJ)": 60.3, "ωB97M-V in C-PCM": 66.5}, {"member": "Si(GeH₃)₃–OH", "note": "Associative.", "ωB97M-V": 62.0, "PBE0-D3(BJ)": 63.6, "r²SCAN-D4": 54.8, "LC-ωPBE-D3(BJ)": 65.9, "ωB97M-V in C-PCM": 70.7}], "agreement": {"margin": 4.0, "all methods": {"on_each_member's_sign": {"agree": 4, "disagree": 0}, "on_each_pair's_order": {"agree": 2, "disagree": 0, "too_close_to_tell": 4}}, "PBE0-D3(BJ) against ωB97M-V": {"on_each_member's_sign": {"agree": 4, "disagree": 0}, "on_each_pair's_order": {"agree": 2, "disagree": 0, "too_close_to_tell": 4}, "mean_difference": -1.62, "mean_absolute_difference_as_percent_of_the_mean_size": 4.2, "mean_absolute_difference_in_changes_between_members_as_percent_of_their_mean_size": null}, "r²SCAN-D4 against ωB97M-V": {"on_each_member's_sign": {"agree": 4, "disagree": 0}, "on_each_pair's_order": {"agree": 2, "disagree": 0, "too_close_to_tell": 4}, "mean_difference": -8.23, "mean_absolute_difference_as_percent_of_the_mean_size": 14.1, "mean_absolute_difference_in_changes_between_members_as_percent_of_their_mean_size": null}, "LC-ωPBE-D3(BJ) against ωB97M-V": {"on_each_member's_sign": {"agree": 4, "disagree": 0}, "on_each_pair's_order": {"agree": 2, "disagree": 0, "too_close_to_tell": 4}, "mean_difference": 1.12, "mean_absolute_difference_as_percent_of_the_mean_size": 3.8, "mean_absolute_difference_in_changes_between_members_as_percent_of_their_mean_size": null}, "ωB97M-V in C-PCM against ωB97M-V": {"on_each_member's_sign": {"agree": 4, "disagree": 0}, "on_each_pair's_order": {"agree": 2, "disagree": 0, "too_close_to_tell": 4}, "mean_difference": 8.3, "mean_absolute_difference_as_percent_of_the_mean_size": 14.2, "mean_absolute_difference_in_changes_between_members_as_percent_of_their_mean_size": null}, "CCSD(T) against ωB97M-V": {"on_each_member's_sign": {"agree": 2, "disagree": 0}, "on_each_pair's_order": {"agree": 0, "disagree": 0, "too_close_to_tell": 1}, "mean_difference": 11.9, "mean_absolute_difference_as_percent_of_the_mean_size": 20.8, "mean_absolute_difference_in_changes_between_members_as_percent_of_their_mean_size": null}}}, {"quantity": "the path's highest free energy above the separate reactants at 25 °C, in kJ/mol", "methods_and_checks": ["Each cluster is a free molecule, whose name gives the bond that breaks after a dash, or as atoms 1 and 2 of its SMILES, and one step's rate isn't a film's etch rate. The functionals' values are def2-TZVPD single points by PySCF 2.15.1, in SMD water unless another continuum is named, on B3LYP-D4's structures, which a learned potential proposed, and with B3LYP-D4's vibrations. Any CCSD(T) is Psi4 1.11's DLPNO, with MP2's correction to the basis limit and ωB97M-V's solvation. The separate reactants are the cluster alone, and the etchant with its waters, each at 1 mol/L but for water, which is pure. Every method's barrier is along the path whose top is the lowest found by ωB97M-V, though it may start from a minimum beside that path, and every method's highest free energy is on that same path, which needn't be the lowest by the other methods. These calculations missed their check against measurements. ωB97M-V's barriers are 13 kJ/mol (17%) off on average for molecules in water, and order 49 of 53 clearly different pairs rightly, but its differences are about as far off as the measured ones are large. Against films' etch rates it's 27 kJ/mol (30%) off for Si, Ge and their compounds, and 44 (54%) too low for metals' oxides. It orders only 24 of 35 clear pairs of films rightly, and wrongly makes nitride faster than silica in dilute HF, and Ge slower than Si in H₂O₂."], "members": [{"member": "SiH₃–OH", "ωB97M-V": 55.7, "PBE0-D3(BJ)": 50.6, "r²SCAN-D4": 45.6, "LC-ωPBE-D3(BJ)": 54.1, "CCSD(T)": 66.2, "ωB97M-V in C-PCM": 61.9}, {"member": "SiH₂(GeH₃)–OH", "ωB97M-V": 58.0, "PBE0-D3(BJ)": 55.4, "r²SCAN-D4": 50.0, "LC-ωPBE-D3(BJ)": 57.4, "CCSD(T)": 71.2, "ωB97M-V in C-PCM": 67.3}, {"member": "SiH(GeH₃)₂–OH", "ωB97M-V": 57.5, "PBE0-D3(BJ)": 57.1, "r²SCAN-D4": 49.9, "LC-ωPBE-D3(BJ)": 60.3, "ωB97M-V in C-PCM": 66.5}, {"member": "Si(GeH₃)₃–OH", "ωB97M-V": 62.0, "PBE0-D3(BJ)": 63.6, "r²SCAN-D4": 54.8, "LC-ωPBE-D3(BJ)": 65.9, "ωB97M-V in C-PCM": 70.7}], "agreement": {"margin": 4.0, "all methods": {"on_each_member's_sign": {"agree": 4, "disagree": 0}, "on_each_pair's_order": {"agree": 2, "disagree": 0, "too_close_to_tell": 4}}, "PBE0-D3(BJ) against ωB97M-V": {"on_each_member's_sign": {"agree": 4, "disagree": 0}, "on_each_pair's_order": {"agree": 2, "disagree": 0, "too_close_to_tell": 4}, "mean_difference": -1.62, "mean_absolute_difference_as_percent_of_the_mean_size": 4.2, "mean_absolute_difference_in_changes_between_members_as_percent_of_their_mean_size": null}, "r²SCAN-D4 against ωB97M-V": {"on_each_member's_sign": {"agree": 4, "disagree": 0}, "on_each_pair's_order": {"agree": 2, "disagree": 0, "too_close_to_tell": 4}, "mean_difference": -8.23, "mean_absolute_difference_as_percent_of_the_mean_size": 14.1, "mean_absolute_difference_in_changes_between_members_as_percent_of_their_mean_size": null}, "LC-ωPBE-D3(BJ) against ωB97M-V": {"on_each_member's_sign": {"agree": 4, "disagree": 0}, "on_each_pair's_order": {"agree": 2, "disagree": 0, "too_close_to_tell": 4}, "mean_difference": 1.12, "mean_absolute_difference_as_percent_of_the_mean_size": 3.8, "mean_absolute_difference_in_changes_between_members_as_percent_of_their_mean_size": null}, "ωB97M-V in C-PCM against ωB97M-V": {"on_each_member's_sign": {"agree": 4, "disagree": 0}, "on_each_pair's_order": {"agree": 2, "disagree": 0, "too_close_to_tell": 4}, "mean_difference": 8.3, "mean_absolute_difference_as_percent_of_the_mean_size": 14.2, "mean_absolute_difference_in_changes_between_members_as_percent_of_their_mean_size": null}, "CCSD(T) against ωB97M-V": {"on_each_member's_sign": {"agree": 2, "disagree": 0}, "on_each_pair's_order": {"agree": 0, "disagree": 0, "too_close_to_tell": 1}, "mean_difference": 11.9, "mean_absolute_difference_as_percent_of_the_mean_size": 20.8, "mean_absolute_difference_in_changes_between_members_as_percent_of_their_mean_size": null}}}, {"quantity": "the free energy of the whole reaction with the neutral reagent, between separate molecules with no explicit water at 25 °C, in kJ/mol", "methods_and_checks": ["Each cluster is a free molecule, whose name gives the bond that breaks after a dash, or as atoms 1 and 2 of its SMILES, and one step's rate isn't a film's etch rate. The functionals' values are def2-TZVPD single points by PySCF 2.15.1, in SMD water unless another continuum is named, on B3LYP-D4's structures, which a learned potential proposed, and with B3LYP-D4's vibrations. Any CCSD(T) is Psi4 1.11's DLPNO, with MP2's correction to the basis limit and ωB97M-V's solvation. The separate reactants are the cluster alone, and the etchant with its waters, each at 1 mol/L but for water, which is pure.", "Against eight measured equilibria, ωB97M-V's net reactions are 28 kJ/mol (109%) too favourable for the four in which HF replaces a borate's OH, and 6 (47%) off on average for the rest.", "Against the NBS tables (Wagman et al., J. Phys. Chem. Ref. Data 11, Suppl. 2, 1982), ωB97M-V in SMD hydrates a lone HF 14 kJ/mol (43%) too weakly, and a water 4 kJ/mol (16%) too strongly, which by itself makes the side with HF too high."], "members": [{"member": "SiH₃–OH", "ωB97M-V": -32.3, "PBE0-D3(BJ)": -30.3, "r²SCAN-D4": -33.2, "LC-ωPBE-D3(BJ)": -31.3, "CCSD(T)": -32.7, "ωB97M-V in C-PCM": -29.6}, {"member": "SiH₂(GeH₃)–OH", "ωB97M-V": -31.9, "PBE0-D3(BJ)": -29.4, "r²SCAN-D4": -32.2, "LC-ωPBE-D3(BJ)": -30.7, "CCSD(T)": -31.5, "ωB97M-V in C-PCM": -28.1}, {"member": "SiH(GeH₃)₂–OH", "ωB97M-V": -32.8, "PBE0-D3(BJ)": -29.9, "r²SCAN-D4": -32.7, "LC-ωPBE-D3(BJ)": -31.3, "CCSD(T)": -31.8, "ωB97M-V in C-PCM": -28.2}, {"member": "Si(GeH₃)₃–OH", "ωB97M-V": -31.9, "PBE0-D3(BJ)": -29.2, "r²SCAN-D4": -32.4, "LC-ωPBE-D3(BJ)": -30.2, "CCSD(T)": -30.8, "ωB97M-V in C-PCM": -26.6}], "agreement": {"margin": 4.0, "all methods": {"on_each_member's_sign": {"agree": 4, "disagree": 0}, "on_each_pair's_order": {"agree": 0, "disagree": 0, "too_close_to_tell": 6}}, "PBE0-D3(BJ) against ωB97M-V": {"on_each_member's_sign": {"agree": 4, "disagree": 0}, "on_each_pair's_order": {"agree": 0, "disagree": 0, "too_close_to_tell": 6}, "mean_difference": 2.52, "mean_absolute_difference_as_percent_of_the_mean_size": 7.8, "mean_absolute_difference_in_changes_between_members_as_percent_of_their_mean_size": null}, "r²SCAN-D4 against ωB97M-V": {"on_each_member's_sign": {"agree": 4, "disagree": 0}, "on_each_pair's_order": {"agree": 0, "disagree": 0, "too_close_to_tell": 6}, "mean_difference": -0.4, "mean_absolute_difference_as_percent_of_the_mean_size": 1.4, "mean_absolute_difference_in_changes_between_members_as_percent_of_their_mean_size": null}, "LC-ωPBE-D3(BJ) against ωB97M-V": {"on_each_member's_sign": {"agree": 4, "disagree": 0}, "on_each_pair's_order": {"agree": 0, "disagree": 0, "too_close_to_tell": 6}, "mean_difference": 1.35, "mean_absolute_difference_as_percent_of_the_mean_size": 4.2, "mean_absolute_difference_in_changes_between_members_as_percent_of_their_mean_size": null}, "CCSD(T) against ωB97M-V": {"on_each_member's_sign": {"agree": 4, "disagree": 0}, "on_each_pair's_order": {"agree": 0, "disagree": 0, "too_close_to_tell": 6}, "mean_difference": 0.525, "mean_absolute_difference_as_percent_of_the_mean_size": 2.2, "mean_absolute_difference_in_changes_between_members_as_percent_of_their_mean_size": null}, "ωB97M-V in C-PCM against ωB97M-V": {"on_each_member's_sign": {"agree": 4, "disagree": 0}, "on_each_pair's_order": {"agree": 0, "disagree": 0, "too_close_to_tell": 6}, "mean_difference": 4.1, "mean_absolute_difference_as_percent_of_the_mean_size": 12.7, "mean_absolute_difference_in_changes_between_members_as_percent_of_their_mean_size": null}}}]}